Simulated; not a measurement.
{"formula": "LaSc4Ga5", "space_group": "P4/mmm", "property": "orbital make-up of the electronic states", "method": {"name": "r²SCAN, with Löwdin's projections of the states", "program": "our DFT code", "known_error": "In our tests on 61 crystals, our DFT code and VASP agreed within 0.05 eV on a centre and 1 point on a share nine times in ten, but another choice of orbitals often changes a share by 10 to 60% of itself, and typically moves a centre by 0.1 eV, or by 0.3 for an early metal's d and 0.7 for a metal's p."}, "notes": ["Our DFT code projects the states on free atoms' orbitals, made orthogonal by Löwdin's method, and our own script averages over energy, so counts and shares are approximate.", "A shell's centre is the mean energy of the middle 80% of its filled states, over all its element's atoms, and its marks are the means around their 10% and 90% points. Its count includes its share of the bonds, so a formally empty shell has one too.", "Energies are from the Fermi level, and states are counted down to −12 eV, or −17 for La 5d, Sc 3d, Ga 4s and Ga 4p. A shell may have gaps between its marks, so its centre is a mean and needn't be a level. Weight in a distant band can pull a mark far out, and the centre too.", "Densities of states are of both spins, and are converged to about 5%, except beside narrow peaks and in dips. Those at the Fermi level are averaged over about 0.1 eV, so beside a steep edge they take in its tail.", "The rest of the states lies in shells that aren't named, such as most elements' outer s, or in no orbital, as between the atoms. Most metals' empty p shells aren't projected on, so their neighbours' counts and shares take in part of that weight.", "The d shells of La and Sc are wide enough to take in part of the neighbours' states, so their weight in the filled states and at the Fermi level can be too high.", "The f shell of La is empty in the free atom, so its count is mixed in from other states, and its weight in the filled states and at the Fermi level depends much on the projection."], "structure": {"cell": {"a": 3.439, "c": 17}, "sites": [["La", "1a", 0, 0, 0], ["Sc", "2g", 0, 0, 0.2164], ["Sc", "2g", 0, 0, 0.4054], ["Ga", "1d", 0.5, 0.5, 0.5], ["Ga", "2h", 0.5, 0.5, 0.1255], ["Ga", "2h", 0.5, 0.5, 0.3109]], "relaxed_in": "r²SCAN", "starting_structure": "a calculated one from the Alexandria database"}, "values": {"filled_shells": {"La 5d": {"electrons_per_atom": 2.3, "centre_eV": -2.05, "lower_mark_eV": -6.3, "upper_mark_eV": -0.3}, "La 4f": {"electrons_per_atom": 0.2, "centre_eV": -1.09, "lower_mark_eV": -3.6, "upper_mark_eV": -0.1}, "Sc 3d": {"electrons_per_atom": 1.9, "centre_eV": -1.95, "lower_mark_eV": -5.9, "upper_mark_eV": -0.3}, "Ga 4s": {"electrons_per_atom": 1.2, "centre_eV": -6.54, "lower_mark_eV": -8.3, "upper_mark_eV": -3.5}, "Ga 4p": {"electrons_per_atom": 2.3, "centre_eV": -2.47, "lower_mark_eV": -6.1, "upper_mark_eV": -0.8}}, "states_at_the_fermi_level_per_eV_per_atom": 0.42, "mean_states_per_eV_per_atom_in_ranges_from_the_fermi_level": {"−1.5 to 0 eV": 0.54, "−0.3 to 0 eV": 0.51, "0 to 0.3 eV": 0.39, "0 to 1.5 eV": 1.0}, "shares_at_the_fermi_level_percent": {"Sc 3d": 52, "Ga 4p": 22, "La 5d": 13, "Ga 4s": 5, "La 4f": 3, "the rest": 5}, "states_at_the_fermi_level_per_eV_per_atom_of_its_element": {"La 5d": 0.56, "La 4f": 0.12, "Sc 3d": 0.55, "Ga 4s": 0.039, "Ga 4p": 0.18}}, "ground_state": {"method": "r²SCAN", "program": "our DFT code", "energy_above_hull_meV_per_atom": 78, "magnetic_order": "none"}, "notes_on_the_results": {"notes": ["Within 1.5 eV of the Fermi level the density of states, per eV and atom and averaged over about 0.1 eV, is highest (1.49) at +0.75 eV. Within 1.5 eV of the Fermi level it is lowest (0.38) at +0.20 eV."]}, "run_times": {"this_property": ["Our DFT code, r²SCAN single point with density of states (10 atoms, 300 k-points, 1,444-point k-mesh for the density of states): 30 s on 16 vCPUs (Intel Xeon)."]}}